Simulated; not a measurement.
{"formula": "MgMoO4", "space_group": "P2/c", "property": "relaxed structure and formation energy", "method": {"name": "r²SCAN", "program": "our DFT code", "known_error": "On oxides and halides in our tests, it missed measured formation enthalpies by 0.07 eV per atom and volumes by 1% on average. Its competing phases and elements may have used any of our builds. Put on one zero, their energies agreed within 0.13 meV per atom in nine of ten, but about one magnetic run in fifty ended in another state."}, "notes": ["A learned potential took the relaxation's first steps, and DFT finished it. No distortion of lower symmetry was looked for, except any that an order of spins or orbitals brings, so the crystal may be unstable against one.", "The hull is built from a list of measured and predicted phases of these elements, in the same method. Most of those were relaxed by a learned potential and then loosely by DFT, which in a few left the potential's cell as it was.", "In our tests the cohesive energies of 22 transition metals missed by 0.4 eV per atom on average, and a compound carries its elements' errors in proportion.", "A label such as O1 counts that element's sites, in the structure's order.", "A crystal with this formula and space group has been made, but this one began from another, predicted structure, and needn't have the same arrangement of atoms.", "The formation energy is relative to hcp Mg, bcc Mo and O₂ molecules.", "The gap in r²SCAN is typically 20 to 30% too narrow, by our tests."], "values": {"formation_energy_eV_per_atom": -2.43, "energy_above_hull_meV_per_atom": 62, "cohesive_energy_eV_per_atom": 5.55, "band_gap_eV": 2.75, "gap_is_direct": false, "least_direct_gap_eV": 2.94, "density_g_per_cm3": 4.18, "volume_Å3_per_atom": 12.2, "magnetic_order": "none", "dimensions_of_bonding": 3, "is_polar": false, "nearest_neighbours_Å": {"Mo–O": 1.79, "Mg–O": 2.04}, "neighbours": {"Mg": "6 O (2 at 2.04, 2 at 2.06 and 2 at 2.10 Å)", "Mo": "6 O (2 at 1.79, 2 at 1.94 and 2 at 2.02 Å)", "O1": "1 Mo at 1.79 Å and 2 Mg at 2.06 and 2.10 Å", "O2": "2 Mo at 1.94 and 2.02 Å and 1 Mg at 2.04 Å"}, "shortest_distances_of_other_pairs_Å": {"Mg–Mo": 3.16, "Mg–Mg": 3.16, "Mo–Mo": 3.22}, "lowest_mixture_of_other_formulas": [{"formula": "Mg3Mo2O9", "space_group": "P2_1/m", "share_of_atoms": 0.583, "formation_energy_eV_per_atom": -2.539, "structure_is_by_analogy": true}, {"formula": "MgMo2O7", "space_group": "P2_1/c", "share_of_atoms": 0.417, "formation_energy_eV_per_atom": -2.317, "structure_is_from": "the Materials Project"}], "energy_above_that_mixture_meV_per_atom": 16}, "measured": ["Measured on MgMoO4 (C2/m): band gap 4.97 eV (single crystal, optical absorption edge).", "Measured on MgMoO4 (C2/m): formation enthalpy -335.5 kcal/mol, or -2.425 eV/atom (298 K).", "Measured on MgMoO4 (C2/m): formation enthalpy -329.9 kcal/mol (298 K).", "Measured on MgMoO4 (C2/m): optical gap 4.97 eV (the energy at which the edge's Urbach tails converge, from 100 to 500 K, by optical absorption, on a single crystal).", "Measured on MgMoO4 (C2/m): volume 13.23 Å³/atom (293 K, diffraction)."], "structure": {"cell": {"a": 5.361, "b": 5.38, "c": 5.659, "beta": 116.25}, "sites": [["Mg", "2e", 0, 0.1309, 0.25], ["Mo", "2f", 0.5, 0.6436, 0.25], ["O", "4g", 0.2179, 0.1406, 0.662], ["O", "4g", 0.3149, 0.3844, 0.3526]], "relaxed_in": "r²SCAN", "before_relaxation": {"source": "a calculated one from the Alexandria database", "space_group": "P2/c", "cell": {"a": 5.482, "b": 5.505, "c": 5.647, "beta": 116.54}, "sites": [["Mg", "2e", 0, 0.1338, 0.25], ["Mo", "2f", 0.5, 0.6489, 0.25], ["O", "4g", 0.2198, 0.1368, 0.6697], ["O", "4g", 0.3113, 0.3844, 0.3509]]}}, "repeats": [{"of": "relaxation and ground state", "report": ["VASP relaxed MgMoO₄ again in r²SCAN, from our DFT code's structure but with its own starting spins, with VASP's own PAW files and energies of the elements. Our DFT code's values are in brackets.", "It has space group P2/c, with a = 5.361 Å (5.361 Å), b = 5.380 Å (5.380 Å), c = 5.645 Å (5.659 Å), β = 116.29° (116.25°), and no atom shifted by more than 0.006 Å within the cell.", "Formation energy: −2.447 eV per atom (−2.430).", "Volume: 12.16 Å³ per atom (12.20).", "Gap: 2.71 eV (2.75)."], "run_times": {"this_calculation": ["The learned potential PET-OMat, finite-difference Hessian to precondition DFT's relaxation (12 atoms): 10 s on 4 vCPUs (AMD EPYC)."]}}], "notes_on_the_results": {"notes": ["Through its 6 O, Mg shares edges with 2 Mg and 2 Mo, and corners with 4 Mo. Through its 6 O, Mo shares edges with 2 Mg and 2 Mo, and corners with 4 Mg.", "The crystal lies 62 meV per atom above another structure of this formula, a measured one (COD 2300504) in space group C2/m. That structure has a formation energy of −2.492 eV per atom and 13.4 Å³ per atom, and is listed with 24 atoms in its primitive cell. On its own mesh of k-points, that structure's gap is 4.1 eV in r²SCAN.", "No moments survive from a start with parallel spins.", "The band gap is indirect, from Γ to a point near k = (0.17, 0.5, −0.17). The least direct gap lies at the zone-boundary point k = (0, 0.5, 0). Here k is in the reciprocal axes of the conventional cell."]}, "run_times": {"relaxation_and_ground_state": ["The learned potential PET-MAD, first guess at the structure, which DFT may not use (12 atoms): 11 s on 4 vCPUs (AMD EPYC).", "Our DFT code, r²SCAN single point, 2 runs (12 atoms): 12 s (72 k-points, spin-polarised) and 14 s (256 k-points) on 4 vCPUs (AMD EPYC).", "Our DFT code, r²SCAN relaxation (12 atoms, 72 k-points, 10 steps): 15 s on 4 vCPUs (AMD EPYC).", "Our DFT code, r²SCAN single point with band energies (12 atoms, 72 k-points, bands at 133 k-points): 7 s on 16 vCPUs (AMD EPYC).", "Our DFT code, r²SCAN single point with band energies (12 atoms, 72 k-points, bands at 47 k-points): 10 s on 4 vCPUs (AMD EPYC).", "Together these used 6.0 vCPU-minutes."]}}